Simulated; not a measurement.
{"formula": "La5Ga4Al", "space_group": "P4/mmm", "property": "plasma frequency and Fermi velocity", "method": {"name": "r²SCAN", "program": "The DFT code and BoltzTraP2 26.3.1", "known_error": "In our tests on 28 metals, its plasma frequencies missed the measured ones by 13% in the median and were mostly too high, most of all in the magnets Fe and FeSn, at 1.7 and 2.6 times the measured."}, "notes": ["BoltzTraP2 interpolated the bands from 507 irreducible k-points. The sums over the Fermi surface are at 300 K, without spin–orbit coupling. The plasma frequency is Drude's, unscreened. All electrons are taken to have one mean free path λ, which isn't calculated. Correlations that make electrons heavier are left out."], "structure": {"cell": {"a": 3.776, "c": 18.931}, "sites": [["La", "1a", 0, 0, 0], ["La", "2g", 0, 0, 0.1989], ["La", "2g", 0, 0, 0.3976], ["Ga", "2h", 0.5, 0.5, 0.0994], ["Ga", "2h", 0.5, 0.5, 0.2985], ["Al", "1d", 0.5, 0.5, 0.5]], "relaxed_in": "r²SCAN", "starting_structure": "a calculated one from the Alexandria database"}, "values": {"plasma_frequency_eV": 3.52, "rms_fermi_velocity_1e5_m_per_s": 5.79, "resistivity_times_mean_free_path_1e-16_ohm_m2": 27.2, "lowest_plasma_frequency_eV": 3.28, "highest_plasma_frequency_eV": 3.64, "resistivity_times_mean_free_path_along_best_axis_1e-16_ohm_m2": 26.0, "resistivity_times_mean_free_path_along_worst_axis_1e-16_ohm_m2": 30.2}, "ground_state": {"method": "r²SCAN", "program": "dft", "energy_above_hull_meV_per_atom": 72, "magnetic_order": "none"}, "notes_on_the_results": {"notes": ["The plasma frequency is 3.64 eV in the ab plane and 3.28 along c, with a root mean square of 3.52. On their own k-mesh, these sums have 0.38 states per eV and atom at the Fermi level.", "The resistivity times λ is 26.0 × 10⁻¹⁶ Ω m² in the ab plane and 30.2 along c, with a harmonic mean of 27.2."]}, "run_times": {"this_property": ["r²SCAN single point with band energies (10 atoms, 256 k-points, bands at 44 k-points): 15 s on 4 vCPUs (AMD EPYC).", "r²SCAN single point with band energies, 6 runs (10 atoms, 256 k-points): from 11 s (bands at 98 k-points) to 23 s (bands at 320 k-points) on 16 vCPUs (AMD EPYC), summing to 1.8 min.", "BoltzTraP2, band interpolation and Boltzmann transport, 4 runs (10 atoms): from 6 s (10 bands, 44 irreducible k-points) to 14 s (11 bands, 507 irreducible k-points) on 4 vCPUs (AMD EPYC), summing to 38 s.", "Together these used 32 vCPU-minutes."]}}